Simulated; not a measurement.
{"formula": "Sc6SiP2S3", "space_group": "C2/m", "property": "electric field gradients and quadrupole couplings", "method": {"name": "r²SCAN", "program": "dft", "known_error": "In our tests on 74 crystals, 83 quadrupole couplings of various elements lay typically 10% from the measured ones, and within 25% four times in five, though small ones can be far off."}, "notes": ["The gradients are for atoms at rest. Vzz is the tensor's principal value of largest size. A coupling is the size of eQVzz/h, for the isotope's tabulated quadrupole moment Q (Stone, IAEA, INDC(NDS)-0833, 2021). A site's number counts its element's sites in the structure's order."], "caution": "Some of these results are doubtful; see the notes after them.", "structure": {"cell": {"a": 16.373, "b": 3.735, "c": 7.519, "beta": 103.65}, "sites": [["Sc", "4i", 0.1655, 0, 0.0882], ["Sc", "4i", 0.1696, 0, 0.5777], ["Sc", "4i", 0.4989, 0, 0.7512], ["Si", "2a", 0, 0, 0], ["P", "4i", 0.3332, 0, 0.6662], ["S", "2c", 0, 0, 0.5], ["S", "4i", 0.3325, 0, 0.1681]], "relaxed_in": "r²SCAN", "starting_structure": "a calculated one from the Alexandria database"}, "values": {"sites": {"Sc1": {"Vzz_1e21_V_per_m2": -1.16, "asymmetry": 0.17, "Vzz_axis": "along its bonds to S and Si", "isotope": "45Sc", "quadrupole_coupling_size_MHz": 6.18, "highest_NQR_line_MHz": 1.32}, "Sc2": {"Vzz_1e21_V_per_m2": 0.2, "asymmetry": 0.25, "Vzz_axis": "at 44° to its shortest bond (to P)", "isotope": "45Sc", "quadrupole_coupling_size_MHz": 1.06, "highest_NQR_line_MHz": 0.225}, "Sc3": {"Vzz_1e21_V_per_m2": 1.16, "asymmetry": 0.24, "Vzz_axis": "along its bonds to P and S", "isotope": "45Sc", "quadrupole_coupling_size_MHz": 6.18, "highest_NQR_line_MHz": 1.32}, "Si": {"Vzz_1e21_V_per_m2": 0.49, "asymmetry": 0.82}, "P": {"Vzz_1e21_V_per_m2": 0.19, "asymmetry": 0.02}, "S1": {"Vzz_1e21_V_per_m2": -0.82, "asymmetry": 0.41, "isotope": "33S", "quadrupole_coupling_size_MHz": 1.38, "highest_NQR_line_MHz": 0.708}, "S2": {"Vzz_1e21_V_per_m2": -0.54, "asymmetry": 0.16, "isotope": "33S", "quadrupole_coupling_size_MHz": 0.899, "highest_NQR_line_MHz": 0.451}}}, "ground_state": {"method": "r²SCAN", "program": "dft", "energy_above_hull_meV_per_atom": 20, "magnetic_order": "none"}, "notes_on_the_results": {"notes": ["At Sc2, a coarser mesh of k-points changes the gradient by 9%.", "At Si, P, S1 and S2, a coarser mesh of k-points may change the gradient by up to a quarter, or by 0.04 × 10²¹ V/m² where it is small.", "Where the asymmetry is near 1, Vzz's sign and axis say little."]}, "run_times": {"this_property": ["r²SCAN single point with electric field gradients, 2 runs (12 atoms): 10 s (450 k-points) and 19 s (972 k-points) on 16 vCPUs (AMD EPYC)."]}}